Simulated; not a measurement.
{"formula": "Ag2GaAlTe4", "space_group": "I-4", "property": "point defect", "of": {"defect": "Te vacancy"}, "method": {"name": "HSE06 supercell at one k-point, with the atoms held where r²SCAN+rVV10 left them after a search in PBEsol, and corrected for its size", "program": "VASP 6.6.1, with our DFT code for the band gap and the permittivities, and pydefect 0.10.1 for the correction", "known_error": "Seven anion vacancies' levels were 0.5 eV from measured ones on average."}, "notes": ["Charges from +2 to −4 were calculated, in a supercell of 48 atoms whose images lie 11.7 Å apart. There, at one mean-value k-point, away from Γ, VASP relaxed 19 defect structures with PBEsol, and then, with r²SCAN+rVV10, the best at each charge that the defect held. A relaxation stops, often at its first step in the second functional, once it is predicted to gain under 4 meV more in the first or 8 meV in the second, and that gain is counted. One that runs out of steps may have up to 50 meV left. The size correction (after Kumagai and Oba) uses a static permittivity of 10.6 to 10.8 by axis.", "Only the nearest neighbours are listed, so longer bonds may be left out.", "The remaining notes are on the crystal's structure and ground state.", "r²SCAN+rVV10 puts Cu's and Ag's filled d levels too high, so such a compound's gap is typically 0.6 to 1.1 eV too narrow, and can close.", "With spin–orbit coupling a gap in r²SCAN+rVV10 is usually too narrow, so it needn't be nearer the real one than the gap without."], "caution": "Some of these results are doubtful; see the notes after them.", "structure": {"cell": {"a": 6.339, "c": 12.021}, "sites": [["Ag", "2a", 0, 0, 0], ["Ag", "2c", 0, 0.5, 0.25], ["Ga", "2b", 0, 0, 0.5], ["Al", "2d", 0, 0.5, 0.75], ["Te", "8g", 0.2305, 0.25, 0.6254]], "relaxed_in": "r²SCAN+rVV10", "starting_structure": "a calculated one from the Open Quantum Materials Database"}, "values": {"host_band_gap_eV": 1.64, "stable_charges": [2, 0, -1, -2], "transition_levels": [{"charges": "+2/0", "above_valence_band_eV": 0.42, "below_conduction_band_eV": 1.22}, {"charges": "0/-1", "above_valence_band_eV": 0.93, "below_conduction_band_eV": 0.72}, {"charges": "-1/-2", "above_valence_band_eV": 1.14, "below_conduction_band_eV": 0.51}]}, "ground_state": {"method": "r²SCAN+rVV10", "program": "our DFT code", "energy_above_hull_meV_per_atom": 1, "magnetic_order": "none"}, "notes_on_the_results": {"notes": ["VASP then ran HSE06 on six of the defect's structures and on the perfect cell, with the atoms held. Those are the states that were stable in r²SCAN or might become so, and the hybrid hasn't tested any other charge. The valence-band top is the perfect cell's highest level, moved by r²SCAN's step from its k-point to the true top, and the gap of 1.6 eV is HSE06's by our DFT code. These values leave out spin–orbit coupling, which narrows the ground state's gap by 0.17 eV.", "As the Fermi level rises through the gap, the defect's charge goes from +2 to 0, then −1, then −2. (+2/0) lies 0.42 eV above the valence-band top and 1.22 eV below the conduction-band bottom. It takes more than one electron at once (negative U), and there the charge +1 lies 0.52 eV higher. (0/−1) lies 0.93 eV above the valence-band top and 0.72 eV below the conduction-band bottom. (−1/−2) lies 1.14 eV above the valence-band top and 0.51 eV below the conduction-band bottom.", "Counting from the valence-band top, the study from r²SCAN+rVV10's energies, in the same gap, has (+2/0) at 0.29 eV; (0/−1) at 0.56 eV; (−1/−2) at 1.13 eV.", "At a charge of +2, its nearest Al (at first 2.62 Å away) moves about 0.8 Å outwards, its nearest Ga (at first 2.63 Å away) moves about 0.75 Å outwards, and its 2 nearest Ag (at first 2.77 Å away) move about 0.65 Å outwards. At a charge of 0, its nearest Al (at first 2.62 Å away) moves about 0.4 Å inwards, its nearest Ga (at first 2.63 Å away) moves about 0.7 Å inwards, and its 2 nearest Ag (at first 2.77 Å away) move about 0.6 Å outwards. At a charge of −1, with one unpaired electron and 45% of the atoms' spin on one Ga, one Te and one Al, one Ag atom nearby moves 1.5 Å towards the site, and then has 1 Ag at 2.71 Å, 1 Ga at 2.77 Å, 1 Al at 2.80 Å and 1 Te at 2.97 Å, while one other Ag atom moves 1.5 Å towards the site. At a charge of −2, one Ag atom nearby moves 1.5 Å towards the site, and then has 1 Al at 2.65 Å, 1 Ag at 2.72 Å, 2 Te at 2.96 to 3.11 Å and 1 Ga at 3.02 Å, while one other Ag atom moves 1.5 Å towards the site.", "The charge −1 is stable by only 0.10 eV, which is within this method's error, so it may not be stable at all."]}, "run_times": {"this_property": ["Our DFT code, r²SCAN single point, 2 runs (8 atoms): 11 s (36 k-points) and 14 s (144 k-points) on 4 vCPUs.", "Our DFT code, r²SCAN single point with band energies, 3 runs (8 atoms): from 9 s (75 k-points, bands at 4 k-points) to 19 s (36 k-points, bands at 62 k-points) on 4 vCPUs (AMD EPYC), summing to 39 s.", "Our DFT code, HSE06 single point with band energies (8 atoms, 75 k-points, bands at 4 k-points): 2.1 min on 16 vCPUs (AMD EPYC).", "Our DFT code, r²SCAN DFPT Γ-point phonons, permittivity and Born charges with their ground state (8 atoms, 5×5×5 k-mesh, 7×7×7 k-mesh for the density and further k-points of its own for the field's response): 86 s on 16 vCPUs (AMD EPYC).", "pydefect, finite-size charge corrections, 27 runs: 2 to 3 s each on 4 vCPUs, summing to 55 s.", "Its runs, timed or not, include those on the perfect crystal, and the semilocal search for the defect's structures."]}}